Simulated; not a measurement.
{"formula": "Mg15Ti", "space_group": "P-6m2", "property": "electric field gradients and quadrupole couplings", "method": {"name": "r²SCAN", "program": "dft", "known_error": "In our tests on 74 crystals, none a known magnet or with a U, 83 quadrupole couplings lay typically 10% from the measured ones, but small ones can be far off, and in four salts with nearly degenerate d orbitals Fe's Mössbauer splittings were mostly 1.6 to 3 times too large."}, "notes": ["The gradients are those of the magnetic state, whose order, uneven filling of the orbitals or slight distortion can give a site a gradient or an asymmetry that the structure's symmetry forbids.", "The remaining notes are on the crystal's structure and ground state.", "r²SCAN can give a metal moments that are too large, or that the real one lacks, and can choose the wrong order."], "caution": "Some of these results are doubtful; see the notes after them.", "values": {"sites": null}, "structure": {"cell": {"a": 6.354, "c": 10.157}, "sites": [["Mg", "1a", 0, 0, 0], ["Mg", "2h", "1/3", "2/3", 0.2519], ["Mg", "3j", 0.5002, 0.4998, 0], ["Mg", "3k", 0.5015, 0.4985, 0.5], ["Mg", "6n", 0.8362, 0.1638, 0.2539], ["Ti", "1b", 0, 0, 0.5]], "relaxed_in": "r²SCAN", "starting_structure": "a calculated one from the Alexandria database"}, "ground_state": {"method": "r²SCAN", "program": "dft", "energy_above_hull_meV_per_atom": 38, "magnetic_order": "antiferromagnetic"}, "notes_on_the_results": {"notes": ["The gradients are for atoms at rest. Vzz is the tensor's principal value of largest size, in 10²¹ V/m², and η its asymmetry. C_Q is the size of eQVzz/h, for ⁴⁹Ti, which has spin 7/2 and Q = +247 mb (Stone, IAEA, INDC(NDS)-0833, 2021). A site's number counts its element's sites in the structure's order. None is given as a value, since a gradient at Ti didn't settle.", "The gradient at Ti didn't settle, since its Vzz of about −0.79 changes by 0.24 on a coarser mesh of k-points.", "Vzz at other sites: Mg1 +0.17, Mg2 −0.09, Mg3 +0.17 to +0.23, Mg4 −1.14 to −1.04, Mg5 −0.48 to −0.44. Vzz at Mg1 is unsure, since it changes much with the k-points.", "At another element's site that isn't called unsure, a coarser mesh of k-points may change the gradient by up to a quarter, or by 0.04 × 10²¹ V/m² where it is small.", "The remaining notes are on the crystal's structure and ground state.", "A non-collinear magnetic order, of which none was calculated, is likely to be lower.", "In its magnetic order, a distortion strains the crystal by up to 0.3% and shifts atoms by up to 0.02 Å, which is averaged out in the structure that is given."]}, "run_times": {"this_property": ["r²SCAN single point with electric field gradients, 2 runs (32 atoms, spin-polarised): 2.8 min (135 k-points) and 2.9 min (80 k-points) on 16 vCPUs (AMD EPYC)."]}}